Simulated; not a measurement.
{"formula": "Pd3ZnIn3", "space_group": "R-3m", "property": "Bader charges", "method": {"name": "r²SCAN, with Bader's analysis of the density", "program": "our DFT code", "known_error": "In our tests on over 100 crystals, our DFT code's and VASP's mean charges of an element differed by 0.01 e in the median, and by about 0.3 e at most, in perchlorates, where our DFT code's match a calculation with all the electrons."}, "notes": ["A Bader charge is not an oxidation state: in a salt it's usually smaller, and in an alloy it also counts how the atoms share the space.", "Our own script averages the atoms' charges, and gives any maximum of the density on a bond between two like atoms of a non-metal or metalloid to those atoms.", "Electrons between the atoms, as in an electride, count as an atom's unless the density has a maximum there."], "structure": {"cell": {"a": 8.958, "c": 5.578}, "sites": [["Pd", "9d", 0.5, 0, 0.5], ["Zn", "3a", 0, 0, 0], ["In", "9e", 0.5, 0, 0]], "relaxed_in": "r²SCAN", "starting_structure": "a calculated one from the Alexandria database"}, "values": {"mean_charges_e": {"Pd": -0.66, "Zn": 0.37, "In": 0.54}, "mean_basin_volumes_Å3": {"Pd": 19.3, "Zn": 15.0, "In": 18.7}}, "ground_state": {"method": "r²SCAN", "program": "our DFT code", "energy_above_hull_meV_per_atom": 105, "magnetic_order": "none"}, "run_times": {"this_property": ["Our DFT code, r²SCAN single point with Bader charges (7 atoms, 9×9×9 k-mesh): 17 s on 4 vCPUs (AMD EPYC)."]}}